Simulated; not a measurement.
{"series": "Responses to fields and strains: ZrO2 with 2 X on cation sites and 1 anion vacancy, in a cell of 32 formula units, as a (111) film at -1% strain", "what_changes": "the element X", "about": "These values are gathered from the members' own records, and the series may have further members that aren't given here. A pair of members is compared in the methods that have both. The methods disagree on it if two put it in opposite orders, each by more than any stated margin, and it's otherwise too close to tell if one is within that margin. Signs are counted likewise. A percentage is null where the mean size is within the margin. Agreement between methods doesn't show that they're right.", "quantities": [{"quantity": "the polar phase's static permittivity normal to the film", "methods_and_checks": ["DFT, for one domain at 0 K, from structures that the learned potential PET-MAD proposed. Each functional has its own relaxations. Against measurements, the static permittivity of stress-free cells in r²SCAN+rVV10 had errors of −31 to +145% (8 values) in HfO2 and its alloys and −11 to +27% (6 values) in ZrO2 and its alloys."], "members": [{"member": "Al", "note": "In r²SCAN+rVV10 and r²SCAN the polar cell lies 25 to 28% of the way from the pure phase to the tetragonal phase, so its piezoelectric constants can be far from an undistorted one's.", "r²SCAN+rVV10": 32.9, "r²SCAN": 34.0, "PBEsol": 36.9, "LDA": 39.0}, {"member": "Y", "r²SCAN+rVV10": 24.7, "r²SCAN": 25.5, "PBEsol": 26.0, "LDA": 24.5}, {"member": "La", "r²SCAN+rVV10": 26.5, "r²SCAN": 27.8, "PBEsol": 27.8, "LDA": 25.9}, {"member": "Gd", "note": "In LDA the polar cell lies 28% of the way from the pure phase to the tetragonal phase, so its piezoelectric constants can be far from an undistorted one's.", "r²SCAN+rVV10": 25.8, "r²SCAN": 26.4, "PBEsol": 26.9, "LDA": 34.8}, {"member": "Ga", "note": "In every method the polar cell lies 29 to 33% of the way from the pure phase to the tetragonal phase, so its piezoelectric constants can be far from an undistorted one's.", "r²SCAN+rVV10": 31.3, "r²SCAN": 30.3, "PBEsol": 31.4, "LDA": 34.2}, {"member": "Sc", "r²SCAN+rVV10": 24.3, "r²SCAN": 24.9, "PBEsol": 25.5, "LDA": 24.0}], "agreement": {"margin": 0.3, "all methods": {"on_each_member's_sign": {"agree": 6, "disagree": 0}, "on_each_pair's_order": {"agree": 13, "disagree": 2}}, "r²SCAN against r²SCAN+rVV10": {"on_each_member's_sign": {"agree": 6, "disagree": 0}, "on_each_pair's_order": {"agree": 15, "disagree": 0}, "mean_difference": 0.567, "mean_absolute_difference_as_percent_of_the_mean_size": 3.3, "mean_absolute_difference_in_changes_between_members_as_percent_of_their_mean_size": 20.8}, "PBEsol against r²SCAN+rVV10": {"on_each_member's_sign": {"agree": 6, "disagree": 0}, "on_each_pair's_order": {"agree": 15, "disagree": 0}, "mean_difference": 1.5, "mean_absolute_difference_as_percent_of_the_mean_size": 5.4, "mean_absolute_difference_in_changes_between_members_as_percent_of_their_mean_size": 31.8}, "LDA against r²SCAN+rVV10": {"on_each_member's_sign": {"agree": 6, "disagree": 0}, "on_each_pair's_order": {"agree": 13, "disagree": 2}, "mean_difference": 2.82, "mean_absolute_difference_as_percent_of_the_mean_size": 11.5, "mean_absolute_difference_in_changes_between_members_as_percent_of_their_mean_size": 110.7}}}, {"quantity": "the polar phase's e33, in C/m²", "methods_and_checks": ["DFT, for one domain at 0 K, from structures that the learned potential PET-MAD proposed. Each functional has its own relaxations. Signs are for an axis along the polarisation, as counted from the fluorite structure. This quantity wasn't checked against measurements in HfO2 or ZrO2."], "members": [{"member": "Al", "note": "In r²SCAN+rVV10 and r²SCAN the polar cell lies 25 to 28% of the way from the pure phase to the tetragonal phase, so its piezoelectric constants can be far from an undistorted one's.", "r²SCAN+rVV10": -2.24, "r²SCAN": -1.84, "PBEsol": -2.71, "LDA": -4.06}, {"member": "Y", "r²SCAN+rVV10": -1.67, "r²SCAN": -1.4, "PBEsol": -1.54, "LDA": -1.85}, {"member": "La", "r²SCAN+rVV10": -1.84, "r²SCAN": -1.61, "PBEsol": -1.72, "LDA": -2.05}, {"member": "Gd", "note": "In LDA the polar cell lies 28% of the way from the pure phase to the tetragonal phase, so its piezoelectric constants can be far from an undistorted one's.", "r²SCAN+rVV10": -1.35, "r²SCAN": -1.07, "PBEsol": -1.23, "LDA": 0.66}, {"member": "Ga", "note": "In every method the polar cell lies 29 to 33% of the way from the pure phase to the tetragonal phase, so its piezoelectric constants can be far from an undistorted one's.", "r²SCAN+rVV10": -1.68, "r²SCAN": -1.17, "PBEsol": -1.48, "LDA": -1.89}, {"member": "Sc", "r²SCAN+rVV10": -1.56, "r²SCAN": -1.34, "PBEsol": -1.47, "LDA": -1.74}], "agreement": {"margin": 0.015, "all methods": {"on_each_member's_sign": {"agree": 5, "disagree": 1}, "on_each_pair's_order": {"agree": 13, "disagree": 2}}, "r²SCAN against r²SCAN+rVV10": {"on_each_member's_sign": {"agree": 6, "disagree": 0}, "on_each_pair's_order": {"agree": 13, "disagree": 1, "too_close_to_tell": 1}, "mean_difference": 0.318, "mean_absolute_difference_as_percent_of_the_mean_size": 18.5, "mean_absolute_difference_in_changes_between_members_as_percent_of_their_mean_size": 37.2}, "PBEsol against r²SCAN+rVV10": {"on_each_member's_sign": {"agree": 6, "disagree": 0}, "on_each_pair's_order": {"agree": 13, "disagree": 0, "too_close_to_tell": 2}, "mean_difference": 0.0317, "mean_absolute_difference_as_percent_of_the_mean_size": 10.9, "mean_absolute_difference_in_changes_between_members_as_percent_of_their_mean_size": 65.5}, "LDA against r²SCAN+rVV10": {"on_each_member's_sign": {"agree": 5, "disagree": 1}, "on_each_pair's_order": {"agree": 14, "disagree": 0, "too_close_to_tell": 1}, "mean_difference": -0.0983, "mean_absolute_difference_as_percent_of_the_mean_size": 44.6, "mean_absolute_difference_in_changes_between_members_as_percent_of_their_mean_size": 363.6}}}, {"quantity": "the polar phase's d33 with its plane clamped, in pm/V", "methods_and_checks": ["DFT, for one domain at 0 K, from structures that the learned potential PET-MAD proposed. Each functional has its own relaxations. Signs are for an axis along the polarisation, as counted from the fluorite structure. This quantity wasn't checked against measurements in HfO2 or ZrO2."], "members": [{"member": "Al", "note": "In r²SCAN+rVV10 and r²SCAN the polar cell lies 25 to 28% of the way from the pure phase to the tetragonal phase, so its piezoelectric constants can be far from an undistorted one's.", "r²SCAN+rVV10": -9.6, "r²SCAN": -11.52, "PBEsol": -13.26, "LDA": -17.76}, {"member": "Y", "r²SCAN+rVV10": -2.76, "r²SCAN": -2.83, "PBEsol": -2.54, "LDA": -2.25}, {"member": "La", "r²SCAN+rVV10": -4.96, "r²SCAN": -5.97, "PBEsol": -4.56, "LDA": -3.77}, {"member": "Gd", "note": "In LDA the polar cell lies 28% of the way from the pure phase to the tetragonal phase, so its piezoelectric constants can be far from an undistorted one's.", "r²SCAN+rVV10": -2.07, "r²SCAN": -2.11, "PBEsol": -1.83, "LDA": 1.01}, {"member": "Ga", "note": "In every method the polar cell lies 29 to 33% of the way from the pure phase to the tetragonal phase, so its piezoelectric constants can be far from an undistorted one's.", "r²SCAN+rVV10": -10.91, "r²SCAN": -9.16, "PBEsol": -9.02, "LDA": -13.65}, {"member": "Sc", "r²SCAN+rVV10": -2.24, "r²SCAN": -2.31, "PBEsol": -2.11, "LDA": -1.87}], "agreement": {"margin": 0.05, "all methods": {"on_each_member's_sign": {"agree": 5, "disagree": 1}, "on_each_pair's_order": {"agree": 14, "disagree": 1}}, "r²SCAN against r²SCAN+rVV10": {"on_each_member's_sign": {"agree": 6, "disagree": 0}, "on_each_pair's_order": {"agree": 14, "disagree": 1}, "mean_difference": -0.227, "mean_absolute_difference_as_percent_of_the_mean_size": 14.9, "mean_absolute_difference_in_changes_between_members_as_percent_of_their_mean_size": 31.0}, "PBEsol against r²SCAN+rVV10": {"on_each_member's_sign": {"agree": 6, "disagree": 0}, "on_each_pair's_order": {"agree": 14, "disagree": 1}, "mean_difference": -0.13, "mean_absolute_difference_as_percent_of_the_mean_size": 20.1, "mean_absolute_difference_in_changes_between_members_as_percent_of_their_mean_size": 41.7}, "LDA against r²SCAN+rVV10": {"on_each_member's_sign": {"agree": 5, "disagree": 1}, "on_each_pair's_order": {"agree": 14, "disagree": 1}, "mean_difference": -0.958, "mean_absolute_difference_as_percent_of_the_mean_size": 49.3, "mean_absolute_difference_in_changes_between_members_as_percent_of_their_mean_size": 99.5}}}, {"quantity": "the tetragonal phase's static permittivity normal to the film, with its fourfold axis at about 55° to the film's normal", "methods_and_checks": ["DFT, for one domain at 0 K, from structures that the learned potential PET-MAD proposed. Each functional has its own relaxations. Against measurements, the static permittivity of stress-free cells in r²SCAN+rVV10 had errors of −31 to +145% (8 values) in HfO2 and its alloys and −11 to +27% (6 values) in ZrO2 and its alloys."], "members": [{"member": "Al", "r²SCAN+rVV10": 59.3, "r²SCAN": 95.4, "PBEsol": 70.2, "LDA": 40.0}, {"member": "Y", "r²SCAN+rVV10": 49.6, "r²SCAN": 63.8, "PBEsol": 52.0, "LDA": 38.0}, {"member": "La", "note": "In r²SCAN the tetragonal cell has distorted with the cell's own period, and only 72% of the Hf and Zr that could have eight bonds keep them. That can halve its permittivity. The other methods are in a less distorted form.", "r²SCAN+rVV10": 135.8, "r²SCAN": 65.4, "PBEsol": 136.2, "LDA": 49.3}, {"member": "Gd", "r²SCAN+rVV10": 49.1, "r²SCAN": 62.6, "PBEsol": 51.3, "LDA": 37.8}, {"member": "Ga", "r²SCAN+rVV10": 52.8, "r²SCAN": 85.3, "PBEsol": 55.6, "LDA": 41.0}, {"member": "Sc", "r²SCAN+rVV10": 56.6, "r²SCAN": 74.3, "PBEsol": 61.9, "LDA": 43.0}], "agreement": {"margin": 0.5, "all methods": {"on_each_member's_sign": {"agree": 6, "disagree": 0}, "on_each_pair's_order": {"agree": 8, "disagree": 6, "too_close_to_tell": 1}}, "r²SCAN against r²SCAN+rVV10": {"on_each_member's_sign": {"agree": 6, "disagree": 0}, "on_each_pair's_order": {"agree": 10, "disagree": 4, "too_close_to_tell": 1}, "mean_difference": 7.27, "mean_absolute_difference_as_percent_of_the_mean_size": 45.7, "mean_absolute_difference_in_changes_between_members_as_percent_of_their_mean_size": 127.1}, "PBEsol against r²SCAN+rVV10": {"on_each_member's_sign": {"agree": 6, "disagree": 0}, "on_each_pair's_order": {"agree": 14, "disagree": 0, "too_close_to_tell": 1}, "mean_difference": 4.0, "mean_absolute_difference_as_percent_of_the_mean_size": 6.0, "mean_absolute_difference_in_changes_between_members_as_percent_of_their_mean_size": 13.3}, "LDA against r²SCAN+rVV10": {"on_each_member's_sign": {"agree": 6, "disagree": 0}, "on_each_pair's_order": {"agree": 12, "disagree": 2, "too_close_to_tell": 1}, "mean_difference": -25.7, "mean_absolute_difference_as_percent_of_the_mean_size": 38.2, "mean_absolute_difference_in_changes_between_members_as_percent_of_their_mean_size": 86.0}}}]}